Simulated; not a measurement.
{"material": "amorphous SiO₂/largely crystalline HfO₂ with an oxide layer of 75% Nb and 25% B", "family": "dipole layers between amorphous silica and largely crystalline hafnia", "design": {"dopant": "Nb", "codopant": "B", "share": 25}, "added_cations_1e14_per_cm2": {"B": 1.81, "Nb": 5.44}, "method": "Learned potentials made this structure. NEP89 quenched the two films, and PET-MAD relaxed them, and then, with every mass set to 25 u, melted the middle of the stack at 5000 K, held it at 3200 K for 4.5 ps, cooled it to 1400 K in 9 ps and then to 100 K, and relaxed it. r²SCAN at 500 eV (PAW, Γ point, dipole correction) then relaxed it for up to 12 steps, towards 0.12 eV/Å. Atoms tagged 0 stayed where the potentials put them, and those tagged 2 moved as one body. The undoped stacks' and crystalline oxides' values were calculated beforehand in the DFT code, with the same PAW files. A threshold shift is the vacuum step of a blank, which is the same stack with a layer of HfO₂, less this stack's.", "check_against_measurements": "This method missed its check: for six elements, differences between mean shifts were 0.32 V off, where 0.25 was allowed and predicting no change gives 0.44. That supports a large change's direction, and not its size. The other quantities are unchecked. No measured shift was compared for B. No measured shift was compared for Nb.", "limits": "There is no silicon channel, gate metal or fixed charge, and the layer was put at the interface by hand. The potentials have no explicit long-range electrostatics. PET-MAD's energies favour large dipoles more than r²SCAN's do, so it probably exaggerates differences between layers. The slab's free faces can set its gap. The melt's height is fixed by an assumed volume for each oxide, which the added thickness mostly repeats.", "note": "This is one small glass. Its step scatters from glass to glass by 0.6 to 1.2 V, depending on the layer, so only the mean of many is a prediction. A state's shares are as the DFT code divides it among the atoms, and another division would give other shares.", "zero_of_the_shifts": "The blank only adds HfO₂ to HfO₂, which should shift nothing, yet its vacuum step lies 0.26 ± 0.05 V from that of the stack with no layer, for an unknown cause. So the zero of these shifts is unsure by about that much, and those from the blank were mostly more negative than the measured ones. This layer's mean shift is negative from the blank and positive from the stack with no layer, so the calculation doesn't show which way it moves a threshold.", "threshold_shift_of_all_cells_V": {"mean": -0.247, "standard_error": 0.063, "cells": 122, "mean_from_the_stack_with_no_layer": 0.011}, "r2SCAN": {"vacuum_step_hafnia_less_silica_eV": -1.504, "slab_gap_eV": 3.515, "highest_filled_state_shares": {"Si": 0.0, "O": 0.95, "Hf": 0.04, "B": 0.0, "Nb": 0.01}, "lowest_empty_state_shares": {"Si": 0.01, "O": 0.31, "Hf": 0.02, "B": 0.0, "Nb": 0.66}, "threshold_shift_V": 0.086, "largest_force_left_eV_per_angstrom": 0.075, "dopants": {"B": {"effective_coordination_number": 2.97, "oxygen_bond_angstrom": 1.367, "share_of_its_oxygens_on_Si": 0.5, "share_of_its_oxygens_on_Hf": 0.17}, "Nb": {"effective_coordination_number": 4.64, "oxygen_bond_angstrom": 1.913, "share_of_its_oxygens_on_Si": 0.28, "share_of_its_oxygens_on_Hf": 0.48}}, "Si_O_Si_bridges": 43, "oxygens_on_one_Si": 10, "O_O_bonds": 0}, "structure_from_the_learned_potentials": {"cell_angstrom": [10.5, 10.5, 30.0], "elements": "Si O O Si Si Si Si O O Si Si O Si O O O O O O Si O O Si O O O O Si O Si O Si O O O O O O Si O O O Si O Si O Si Si O Si O Si Si O O Si O O O O O O O Si O Si O O O O O O O O O Hf Hf Hf O O O Hf O Hf O Hf O Hf Hf Hf O O O Hf O O Hf Hf O O Hf Hf O O O Hf O O Hf O O Hf O O O O O Hf Hf O O Hf O O Hf O O Hf Hf O O O O O O O O O O O Hf O O O O O B O O O O Nb O O O Nb Nb O Nb O O O Nb O Nb O O B O O", "tags": "00011000001101010111011001100101111101110100111110001101111001001010101012121222221222212211211211212121112211121121212211221222211121121121112211111111111111111111111111", "positions_angstrom": [[0.76, 0.581, 6.184], [4.452, 4.374, 8.35], [8.65, 3.185, 7.073], [3.887, 3.806, 12.56], [9.69, 5.188, 10.649], [4.683, 7.5, 6.883], [5.706, 1.906, 6.276], [0.191, 9.733, 6.891], [2.17, 0.05, 5.532], [8.631, 1.666, 6.484], [7.555, 7.14, 10.983], [4.353, 8.287, 10.692], [9.533, 9.768, 8.033], [7.598, 4.383, 16.636], [4.379, 6.017, 6.271], [10.461, 4.405, 11.841], [1.183, 1.844, 7.109], [2.379, 1.479, 20.521], [8.32, 5.737, 11.306], [8.646, 0.316, 13.442], [5.341, 3.475, 6.012], [5.792, 10.192, 9.674], [4.221, 5.227, 15.143], [3.704, 10.429, 7.787], [3.813, 7.754, 8.239], [4.6, 10.152, 12.394], [0.007, 6.528, 10.254], [9.352, 4.511, 7.677], [2.787, 3.875, 6.373], [1.116, 4.952, 12.836], [4.206, 8.718, 5.893], [6.859, 8.144, 13.631], [10.106, 9.949, 9.548], [5.29, 5.484, 16.293], [7.674, 9.516, 13.357], [5.446, 8.57, 14.282], [7.197, 1.58, 5.734], [8.39, 8.51, 10.863], [3.334, 4.298, 9.532], [6.561, 7.375, 12.227], [8.646, 0.603, 7.726], [4.014, 3.777, 10.92], [1.56, 3.396, 7.321], [2.054, 3.38, 8.866], [3.35, 7.455, 9.729], [2.288, 3.869, 12.801], [0.955, 7.443, 11.196], [4.633, 9.931, 13.986], [1.952, 8.129, 10.14], [7.62, 7.162, 8.032], [9.89, 1.242, 5.491], [4.726, 0.668, 8.817], [4.616, 9.897, 10.82], [4.508, 2.399, 13.061], [8.622, 8.436, 8.029], [9.61, 9.55, 11.039], [6.971, 6.88, 9.494], [3.748, 0.688, 10.164], [4.519, 4.986, 13.527], [9.582, 4.357, 9.273], [0.354, 4.46, 7.042], [0.216, 8.695, 11.878], [4.675, 0.869, 5.557], [4.265, 4.461, 6.726], [9.307, 0.35, 11.951], [3.661, 10.243, 6.161], [3.033, 5.864, 9.897], [8.454, 5.859, 7.448], [1.532, 6.462, 12.372], [5.608, 1.663, 7.894], [0.261, 1.157, 17.117], [6.298, 7.531, 7.145], [0.46, 4.684, 16.671], [6.545, 1.548, 24.507], [10.105, 8.529, 20.814], [5.107, 1.547, 22.981], [6.175, 1.45, 19.143], [10.362, 5.043, 22.977], [6.219, 10.296, 22.694], [8.99, 5.041, 24.445], [3.693, 6.803, 22.502], [10.357, 1.547, 22.978], [7.066, 3.241, 18.926], [5.105, 8.548, 22.987], [3.691, 10.3, 22.499], [7.692, 10.296, 24.079], [8.952, 3.287, 22.494], [3.682, 6.628, 20.379], [7.695, 6.795, 24.079], [7.696, 3.292, 24.077], [3.391, 3.855, 15.653], [9.756, 8.925, 17.311], [3.734, 8.552, 24.459], [0.78, 4.894, 18.961], [7.621, 5.334, 19.874], [8.945, 6.797, 22.494], [3.28, 10.111, 20.399], [8.574, 10.191, 20.436], [1.293, 8.548, 24.506], [10.052, 5.001, 20.822], [2.442, 6.797, 24.084], [8.604, 3.335, 20.325], [6.228, 3.295, 22.686], [10.147, 1.684, 20.882], [2.175, 3.09, 18.554], [3.534, 3.358, 20.384], [0.979, 3.295, 22.686], [6.551, 5.043, 24.507], [0.79, 1.545, 19.173], [2.06, 10.231, 18.64], [10.178, 7.033, 15.79], [2.444, 3.295, 24.08], [8.046, 1.536, 16.719], [2.257, 5.07, 20.348], [0.972, 6.797, 22.693], [4.801, 8.474, 20.824], [0.97, 10.298, 22.693], [8.859, 6.757, 20.407], [2.44, 10.298, 24.083], [8.986, 8.547, 24.449], [7.53, 8.339, 20.355], [5.944, 8.59, 18.985], [3.735, 1.548, 24.455], [3.7, 3.294, 22.498], [6.296, 5.089, 18.126], [6.22, 6.798, 22.695], [1.299, 5.044, 24.506], [10.356, 8.548, 22.979], [5.111, 5.044, 22.982], [7.649, 7.139, 14.636], [2.917, 1.155, 16.665], [10.265, 6.725, 18.874], [8.942, 10.298, 22.492], [4.765, 4.984, 20.962], [4.954, 1.865, 20.753], [6.546, 8.546, 24.509], [2.14, 6.023, 17.872], [10.073, 10.375, 19.175], [1.293, 1.55, 24.508], [4.511, 3.943, 18.625], [0.657, 8.652, 18.927], [9.59, 3.466, 15.038], [3.739, 5.046, 24.451], [8.985, 1.542, 24.452], [5.077, 6.707, 18.936], [7.265, 10.247, 18.785], [0.025, 4.332, 15.411], [4.776, 10.341, 19.183], [1.726, 8.336, 16.926], [7.326, 7.124, 17.773], [5.288, 1.936, 17.326], [3.674, 2.79, 17.166], [7.974, 1.694, 13.862], [10.049, 3.25, 18.898], [3.231, 9.719, 14.8], [7.778, 2.93, 15.51], [1.457, 6.452, 16.193], [4.59, 8.932, 17.198], [9.39, 0.151, 16.489], [5.99, 3.037, 14.801], [7.646, 1.49, 20.629], [7.73, 9.365, 16.075], [3.066, 9.713, 16.704], [9.769, 0.023, 14.652], [8.395, 7.696, 16.318], [2.31, 8.233, 20.146], [0.715, 5.076, 14.435], [5.298, 2.067, 14.126], [3.022, 6.386, 15.146], [5.314, 0.78, 14.588]]}, "structure_after_r2SCAN": {"cell_angstrom": [10.5, 10.5, 30.0], "elements": "Si O O Si Si Si Si O O Si Si O Si O O O O O O Si O O Si O O O O Si O Si O Si O O O O O O Si O O O Si O Si O Si Si O Si O Si Si O O Si O O O O O O O Si O Si O O O O O O O O O Hf Hf Hf O O O Hf O Hf O Hf O Hf Hf Hf O O O Hf O O Hf Hf O O Hf Hf O O O Hf O O Hf O O Hf O O O O O Hf Hf O O Hf O O Hf O O Hf Hf O O O O O O O O O O O Hf O O O O O B O O O O Nb O O O Nb Nb O Nb O O O Nb O Nb O O B O O", "tags": "00011000001101010111011001100101111101110100111110001101111001001010101012121222221222212211211211212121112211121121212211221222211121121121112211111111111111111111111111", "positions_angstrom": [[0.76, 0.581, 6.184], [4.452, 4.374, 8.35], [8.65, 3.185, 7.073], [3.832, 3.747, 12.499], [9.626, 5.175, 10.65], [4.683, 7.5, 6.883], [5.706, 1.906, 6.276], [0.191, 9.733, 6.891], [2.17, 0.05, 5.532], [8.631, 1.666, 6.484], [7.5, 7.115, 10.964], [4.278, 8.298, 10.685], [9.533, 9.768, 8.033], [7.487, 4.339, 16.557], [4.379, 6.017, 6.271], [10.383, 4.372, 11.83], [1.183, 1.844, 7.109], [2.163, 1.376, 20.398], [8.253, 5.712, 11.306], [8.494, 0.287, 13.354], [5.341, 3.475, 6.012], [5.764, 10.178, 9.681], [4.079, 5.168, 15.059], [3.704, 10.429, 7.787], [3.813, 7.754, 8.239], [4.518, 10.142, 12.369], [-0.059, 6.519, 10.263], [9.352, 4.511, 7.677], [2.787, 3.875, 6.373], [1.064, 4.906, 12.785], [4.206, 8.718, 5.893], [6.728, 8.115, 13.558], [10.099, 9.925, 9.545], [5.142, 5.396, 16.216], [7.502, 9.505, 13.273], [5.314, 8.507, 14.228], [7.197, 1.58, 5.734], [8.352, 8.474, 10.853], [3.328, 4.292, 9.517], [6.445, 7.354, 12.151], [8.646, 0.603, 7.726], [4.023, 3.744, 10.878], [1.56, 3.396, 7.321], [2.054, 3.38, 8.866], [3.31, 7.443, 9.713], [2.229, 3.824, 12.699], [0.913, 7.422, 11.183], [4.507, 9.874, 13.949], [1.892, 8.092, 10.099], [7.62, 7.162, 8.032], [9.89, 1.242, 5.491], [4.726, 0.668, 8.817], [4.557, 9.903, 10.8], [4.411, 2.332, 13.013], [8.622, 8.436, 8.029], [9.569, 9.516, 11.019], [6.946, 6.855, 9.47], [3.728, 0.715, 10.143], [4.439, 4.938, 13.461], [9.582, 4.357, 9.273], [0.354, 4.46, 7.042], [0.176, 8.676, 11.871], [4.675, 0.869, 5.557], [4.265, 4.461, 6.726], [9.203, 0.32, 11.892], [3.661, 10.243, 6.161], [3.022, 5.85, 9.895], [8.454, 5.859, 7.448], [1.484, 6.422, 12.347], [5.608, 1.663, 7.894], [0.102, 1.055, 16.989], [6.298, 7.531, 7.145], [0.308, 4.601, 16.59], [6.311, 1.449, 24.369], [9.89, 8.428, 20.677], [4.873, 1.448, 22.843], [5.982, 1.349, 19.011], [10.128, 4.943, 22.839], [5.985, 10.196, 22.556], [8.756, 4.942, 24.307], [3.459, 6.703, 22.363], [10.123, 1.447, 22.84], [6.881, 3.142, 18.802], [4.87, 8.449, 22.848], [3.457, 10.201, 22.36], [7.458, 10.196, 23.941], [8.717, 3.187, 22.355], [3.471, 6.531, 20.236], [7.461, 6.695, 23.941], [7.462, 3.192, 23.939], [3.217, 3.807, 15.53], [9.612, 8.844, 17.176], [3.5, 8.453, 24.321], [0.586, 4.804, 18.834], [7.415, 5.228, 19.775], [8.711, 6.697, 22.356], [3.099, 10.025, 20.257], [8.371, 10.098, 20.297], [1.059, 8.448, 24.368], [9.84, 4.909, 20.685], [2.208, 6.697, 23.945], [8.411, 3.231, 20.193], [5.994, 3.196, 22.548], [9.923, 1.584, 20.742], [1.99, 3.001, 18.437], [3.329, 3.264, 20.256], [0.745, 3.195, 22.548], [6.317, 4.943, 24.368], [0.6, 1.453, 19.044], [1.864, 10.131, 18.524], [10.043, 6.935, 15.69], [2.21, 3.195, 23.942], [7.892, 1.48, 16.623], [2.047, 4.971, 20.233], [0.737, 6.697, 22.555], [4.592, 8.385, 20.68], [0.735, 10.198, 22.554], [8.649, 6.663, 20.266], [2.206, 10.198, 23.945], [8.752, 8.447, 24.311], [7.327, 8.246, 20.23], [5.759, 8.484, 18.84], [3.501, 1.448, 24.317], [3.466, 3.194, 22.359], [6.125, 4.991, 18.029], [5.986, 6.698, 22.557], [1.064, 4.945, 24.368], [10.122, 8.448, 22.841], [4.877, 4.945, 22.844], [7.538, 7.096, 14.528], [2.754, 1.071, 16.6], [10.075, 6.632, 18.738], [8.708, 10.198, 22.354], [4.553, 4.889, 20.826], [4.732, 1.745, 20.614], [6.312, 8.446, 24.371], [2.0, 5.937, 17.786], [9.878, 10.28, 19.047], [1.059, 1.451, 24.369], [4.316, 3.856, 18.516], [0.468, 8.558, 18.809], [9.471, 3.404, 14.926], [3.505, 4.946, 24.313], [8.751, 1.442, 24.314], [4.9, 6.61, 18.819], [7.076, 10.154, 18.648], [-0.09, 4.252, 15.324], [4.574, 10.249, 19.018], [1.58, 8.248, 16.826], [7.175, 7.049, 17.691], [5.116, 1.894, 17.206], [3.496, 2.728, 17.047], [7.821, 1.663, 13.775], [9.862, 3.153, 18.77], [3.081, 9.658, 14.716], [7.659, 2.89, 15.427], [1.325, 6.381, 16.102], [4.434, 8.815, 17.051], [9.214, 0.072, 16.376], [5.859, 2.979, 14.764], [7.432, 1.39, 20.5], [7.572, 9.276, 15.987], [2.912, 9.632, 16.616], [9.607, -0.049, 14.549], [8.262, 7.61, 16.229], [2.113, 8.144, 20.025], [0.65, 4.991, 14.377], [5.18, 1.998, 14.091], [2.908, 6.348, 15.067], [5.178, 0.717, 14.576]]}, "run_times": ["melt and quench of 2 cells with the learned potential PET-MAD, 64 runs (170 atoms): 2,084 to 5,626 s each on 4 vCPUs (AMD EPYC, Intel Xeon).", "r²SCAN relaxation, 126 runs (170 atoms): 123 to 1,141 s each on 16 vCPUs (AMD EPYC, Intel Xeon).", "HSE06 single point, 4 runs (170 atoms): 560 to 1,243 s each on 16 vCPUs (Intel Xeon)."]}